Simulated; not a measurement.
{"formula": "K5InMo4O16", "space_group": "C2/c", "property": "orbital make-up of the electronic states", "method": {"name": "r²SCAN, with Löwdin's projections of the states", "program": "our DFT code", "known_error": "In our tests on 61 crystals, our DFT code and VASP agreed within 0.05 eV on a centre and 1 point on a share nine times in ten, but another choice of orbitals often changes a share by 10 to 60% of itself, and typically moves a centre by 0.1 eV, or by 0.3 for an early metal's d and 0.7 for a metal's p."}, "notes": ["Our DFT code projects the states on free atoms' orbitals, made orthogonal by Löwdin's method, and our own script averages over energy, so counts and shares are approximate.", "A shell's centre is the mean energy of the middle 80% of its filled states, over all its element's atoms, and its marks are the means around their 10% and 90% points. Its count includes its share of the bonds, so a formally empty shell has one too.", "What a shell has below the lowest energy that is counted, as in the 2s bands of N, O and F, is left out, so its count can be short.", "Energies are from the valence-band top, and states are counted down to −12 eV, or −17 for K 3p and In 5s. A shell may have gaps between its marks, so its centre is a mean and needn't be a level. Weight in a distant band can pull a mark far out, and the centre too.", "The shares of the highest filled and the lowest empty state are means over any states that are degenerate with them. Those within 0.3 eV can differ, since a flatter band nearby can outweigh that state.", "The rest of the states lies in shells that aren't named, such as most elements' outer s, or in no orbital, as between the atoms. Most metals' empty p shells aren't projected on, so their neighbours' counts and shares take in part of that weight.", "These states are calculated without spin–orbit coupling, which would split In 5p.", "The remaining notes are on the crystal's structure and ground state.", "A measured crystal that otherwise matches it is reported with a distortion to a lower symmetry, which the calculated one lacks.", "In a wide-gap oxide of Ti, V, Nb, Ta, Mo or W, the gap in r²SCAN is typically 0 to 15% below the measured edge of absorption, by our tests."], "values": {"filled_shells": {"K 3p": {"electrons_per_atom": 6.0, "centre_eV": -10.91, "lower_mark_eV": -11.1, "upper_mark_eV": -10.7}, "In 5s": {"electrons_per_atom": 0.5, "centre_eV": -5.1, "lower_mark_eV": -5.5, "upper_mark_eV": -2.3}, "In 5p": {"electrons_per_atom": 0.7, "centre_eV": -3.54, "lower_mark_eV": -4.5, "upper_mark_eV": -1.2}, "Mo 4d": {"electrons_per_atom": 3.4, "centre_eV": -3.34, "lower_mark_eV": -4.2, "upper_mark_eV": -2.7}, "O 2p": {"electrons_per_atom": 4.8, "centre_eV": -1.68, "lower_mark_eV": -3.7, "upper_mark_eV": -0.3}}, "shares_within_0.3_eV_of_the_valence_band_top_percent": {"O 2p": 98, "the rest": 2}, "shares_within_0.3_eV_of_the_conduction_band_bottom_percent": {"Mo 4d": 48, "O 2p": 27, "In 5s": 14, "the rest": 11}, "shares_of_the_highest_filled_state_percent": {"O 2p": 98, "the rest": 2}, "shares_of_the_lowest_empty_state_percent": {"Mo 4d": 48, "O 2p": 26, "In 5s": 16, "the rest": 10}}, "structure": {"cell": {"a": 14.614, "b": 12.091, "c": 10.491, "beta": 113.82}, "sites": [["K", "4e", 0, 0.1082, 0.25], ["K", "8f", 0.2067, 0.3706, 0.5704], ["K", "8f", 0.2191, 0.099, 0.0646], ["In", "4e", 0, 0.6143, 0.25], ["Mo", "8f", 0.088, 0.3666, 0.1342], ["Mo", "8f", 0.1034, 0.1344, 0.659], ["O", "8f", 0.0213, 0.0943, 0.9198], ["O", "8f", 0.0294, 0.3147, 0.4], ["O", "8f", 0.0948, 0.3997, 0.9703], ["O", "8f", 0.1062, 0.4919, 0.2347], ["O", "8f", 0.1074, 0.272, 0.7341], ["O", "8f", 0.1548, 0.1327, 0.534], ["O", "8f", 0.1701, 0.0345, 0.7856], ["O", "8f", 0.1747, 0.2633, 0.2196]], "relaxed_in": "r²SCAN", "starting_structure": "a measured one from the Crystallography Open Database"}, "ground_state": {"method": "r²SCAN", "program": "our DFT code", "energy_above_hull_meV_per_atom": 0, "magnetic_order": "none"}, "notes_on_the_results": {"notes": ["The highest energy at which K 3p holds most of the states is −10.68 eV, and the next band begins 5.10 eV above that.", "The remaining notes are on the crystal's structure and ground state.", "The crystal's relaxation began in space group Cc with 52 atoms in the primitive cell, and ended within 0.03 Å of the higher symmetry of space group C2/c."]}, "run_times": {"this_property": ["Our DFT code, r²SCAN single point with density of states (52 atoms, 3×3×3 k-mesh, 294-point k-mesh for the density of states): 10 min on 16 vCPUs (AMD EPYC)."]}}